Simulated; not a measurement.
{"formula": "SrIr3Ga4", "space_group": "P4/mmm", "property": "Bader charges", "method": {"name": "r²SCAN, with Bader's analysis of the density", "program": "our DFT code", "known_error": "In our tests on over 100 crystals, our DFT code's and VASP's mean charges of an element differed by 0.01 e in the median, and by about 0.3 e at most, in perchlorates, where our DFT code's match a calculation with all the electrons."}, "notes": ["Sites are numbered by element in the order of the structure's list, and are given only where an element's atoms differ by 0.05 e or more.", "A Bader charge is not an oxidation state: in a salt it's usually smaller, and in an alloy it also counts how the atoms share the space.", "Our own script averages the atoms' charges, and gives any maximum of the density on a bond between two like atoms of a non-metal or metalloid to those atoms.", "Electrons between the atoms, as in an electride, count as an atom's unless the density has a maximum there.", "The values leave out spin–orbit coupling."], "values": {"mean_charges_e": {"Sr": 1.42, "Ir": -1.27, "Ga": 0.59}, "charges_of_unlike_sites_e": {"Ir1": -1.39, "Ir2": -1.2}, "mean_basin_volumes_Å3": {"Sr": 17.1, "Ir": 24.6, "Ga": 14.1}}, "structure": {"cell": {"a": 4.253, "c": 8.132}, "sites": [["Sr", "1a", 0, 0, 0], ["Ir", "1b", 0, 0, 0.5], ["Ir", "2h", 0.5, 0.5, 0.1523], ["Ga", "4i", 0, 0.5, 0.3256]], "relaxed_in": "r²SCAN", "starting_structure": "a calculated one from the Alexandria database"}, "ground_state": {"method": "r²SCAN", "program": "our DFT code", "energy_above_hull_meV_per_atom": 99, "magnetic_order": "none"}, "run_times": {"this_property": ["Our DFT code, r²SCAN single point with Bader charges (8 atoms, 576 k-points): 18 s on 4 vCPUs (AMD EPYC)."]}}